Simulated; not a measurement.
{"formula": "La2MnPt3Ge4", "space_group": "P-4m2", "property": "magnetic moments under pressure", "method": {"name": "r²SCAN, from cells of slightly less and more volume with the shape and atoms relaxed, at 0 K", "program": "dft", "known_error": "In our tests of r²SCAN on three strongly magnetic metals, the net moment's fall with pressure was within 12% of the measured one in two of them, but three times too small in YFe₂, and in 29 crystals whose d ln m/d ln V was 1 or more, another meta-GGA found no magnetic order in half, and typically differed by a factor of two in the rest."}, "notes": ["The values leave out spin–orbit coupling.", "The remaining notes are on the crystal's structure and ground state.", "A non-collinear magnetic order, of which none was calculated, may be lower.", "r²SCAN can give a metal moments that are too large, or that the real one lacks, and can choose the wrong order."], "values": {"log_moment_slope_with_log_volume": 0.45, "hydrostatic_bulk_modulus_GPa": 122}, "structure": {"cell": {"a": 4.342, "c": 10.373}, "sites": [["La", "2g", 0, 0.5, 0.2552], ["Mn", "1a", 0, 0, 0], ["Pt", "1b", 0.5, 0.5, 0], ["Pt", "2g", 0, 0.5, 0.6213], ["Ge", "1c", 0.5, 0.5, 0.5], ["Ge", "1d", 0, 0, 0.5], ["Ge", "2g", 0, 0.5, 0.8646]], "relaxed_in": "r²SCAN", "starting_structure": "a calculated one from the Alexandria database"}, "ground_state": {"method": "r²SCAN", "program": "dft", "energy_above_hull_meV_per_atom": 0, "magnetic_order": "antiferromagnetic"}, "notes_on_the_results": {"notes": ["With 2% less and more volume (steps of 0.02 in ln V), and the shape and atoms relaxed, in the same magnetic order, the pressure changes by +2.55 and −2.33 GPa, which is a bulk modulus of 122 GPa. Each 1% of volume changes a by 0.34% and c by 0.32%.", "The integral of the spin density's size, which is 0.48 μB per atom, changes by −0.94% when squeezed and by +0.87% when stretched, so d ln m/d ln V is 0.45."]}, "run_times": {"this_property": ["r²SCAN relaxation in a fixed cell, 5 runs (20 atoms, 256 k-points, spin-polarised): from 58 s (1 step) to 1.7 min (4 steps) on 16 vCPUs (AMD EPYC), summing to 6.9 min."]}}